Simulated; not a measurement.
{"formula": "Al2Te2IBr", "space_group": "Cm", "property": "band gap's change with temperature", "method": {"name": "the non-adiabatic theory of Allen, Heine and Cardona, with r²SCAN's electrons and harmonic phonons from displaced atoms in a supercell", "program": "VASP 6.6.1, with our DFT code for the Born charges and the electronic permittivity; UPET 0.3.1 for the learned potentials; phonopy 4.13.0 to test the phonons; and our own scripts for the force constants, the longest polar waves and Fröhlich's estimate", "known_error": "In our tests on tetrahedral group IV, III–V and II–VI semiconductors, 12 slopes near 300 K were typically 12% off measurement, mostly too gentle, and 15 zero-point shifts 40% off (most against the values in Miglio et al., arXiv:2011.12765), mostly too large in size, but other crystals may err far more: in LiH the method missed nearly all of the gap's measured fall from 0 to 300 K."}, "notes": ["Each shift, and each change of the cell, is from the static crystal, whose atoms are at rest. A band edge's shift is positive upward in energy. The edges' wave vectors are the ground state's, and a real or warm crystal may order its valleys otherwise. Excitons, spin–orbit coupling and the phonons' anharmonicity are left out.", "Any expansion would have been doubtful here, as the learned potential that gives it has no dispersion, which layers, chains and molecules need.", "The phonons were calculated in one supercell, of 144 atoms and with one wave vector for its electrons, and interpolated to a mesh of 20×20×12, with a correction for longer polar waves.", "A broadening of the levels by 20 meV leaves the polar phonons' part of the slope unsure by about 20%, and usually too steep.", "The interpolation has the atoms' dipoles but not their quadrupoles, which overstates the piezoelectric coupling to sound, and can steepen the gap's fall by a few hundredths of a meV/K.", "With Te and I, spin–orbit coupling can change an edge and its shift.", "The vibrations are calculated without rVV10, in the cell that was relaxed with it.", "Fröhlich's binding, αħω, is what the field of the polar phonons alone would give a carrier at its band edge, and is only for comparison. Its mass is the square of the mean of √m over directions and over the edge's bands, a polar phonon's energy from the edge.", "A band edge's k is in the reciprocal vectors of the cell that is given.", "The remaining notes are on the crystal's structure and ground state.", "The gap in r²SCAN+rVV10 is typically 20 to 30% too narrow, by our tests.", "With spin–orbit coupling a gap in r²SCAN+rVV10 is usually too narrow, so it needn't be nearer the real one than the gap without."], "caution": "Some of these results are doubtful; see the notes after them.", "values": {"slope_at_300_K_meV_per_K": null, "zero_point_shift_meV": null, "shift_at_300_K_meV": null, "change_from_0_to_300_K_meV": null, "band_gap_at_300_K_in_r²SCAN+rVV10_eV": null, "by_vibrations_at_a_fixed_lattice": {"slope_at_300_K_meV_per_K": -0.56, "zero_point_shift_meV": -100, "shift_at_300_K_meV": -230}, "valence_edge_at_a_fixed_lattice": {"at": "Γ", "slope_at_300_K_meV_per_K": 0.35, "zero_point_shift_meV": 55, "shift_at_300_K_meV": 138}, "conduction_edge_at_a_fixed_lattice": {"at": "the zone-boundary point k = (0, 0, 0.5)", "slope_at_300_K_meV_per_K": -0.21, "zero_point_shift_meV": -45, "shift_at_300_K_meV": -92}, "frohlich_coupling": {"hole": 1.4, "electron": 1.1}, "frohlich_binding_meV": {"hole": 34, "electron": 27}, "frohlich_mass_m_e": {"hole": 1.0, "electron": 0.64}, "mean_electronic_permittivity": 4.4, "mean_static_permittivity": 6.0, "mean_polar_phonon_meV": 25, "mean_phonon_meV": 20, "rms_displacement_along_one_axis_pm": {"Al": {"0 K": 5.7, "300 K": 15.1}, "Br": {"0 K": 6.2, "300 K": 20.7}, "Te": {"0 K": 4.5, "300 K": 15.3}, "I": {"0 K": 5.1, "300 K": 17.7}}}, "structure": {"cell": {"a": 15.705, "b": 4.085, "c": 6.686, "beta": 94.14}, "sites": [["Al", "2a", 0, 0, 0], ["Al", "2a", 0.3394, 0, 0.0816], ["Te", "2a", 0.4985, 0, 0.2542], ["Te", "2a", 0.8406, 0, 0.8272], ["I", "2a", 0.2283, 0, 0.3291], ["Br", "2a", 0.1006, 0, 0.7725]], "relaxed_in": "r²SCAN+rVV10", "starting_structure": "a calculated one from the Open Quantum Materials Database"}, "ground_state": {"method": "r²SCAN+rVV10", "program": "our DFT code", "energy_above_hull_meV_per_atom": 19, "band_gap_eV": 2.2, "band_gap_with_spin_orbit_eV": 1.96, "magnetic_order": "none"}, "notes_on_the_results": {"notes": ["The thermal expansion is left out, since in the learned potential PET-OMAD, which relaxes the structure in place of DFT, some modes change so steeply with strain that the approximation fails by 300 K, as it does near a soft mode or in a very anharmonic crystal.", "Taken at face value it gives a mean linear coefficient of 42.3 × 10⁻⁶/K.", "Without the expansion there are no totals, and the values at a fixed lattice aren't those of a real crystal.", "Halving that mesh moves the shifts at 0 and 300 K by 18 and 6 meV, and the slope by 0.06 meV/K.", "A few long sound waves come out imaginary or next to zero from the interpolation, and the imaginary ones are left out.", "Br moves so far that anharmonicity, which is left out, probably matters at 300 K.", "In a first supercell, of 72 atoms, a phonon branch came out imaginary or nearly so between the calculated wave vectors, so the run was repeated in one of 144 atoms, whose result this is.", "In the first supercell the gap's shifts at a fixed lattice, at 0 and 300 K, were −99 and −229 meV, with a slope of −0.564 meV/K, and may be far off.", "In VASP's runs for the vibrations, the gap between the wave vectors of the ground state's edges is 2.22 eV before any shift.", "The modes that slide, turn and bend the chains are therefore rough, and so is the slope, which they feed.", "The remaining notes are on the crystal's structure and ground state.", "The crystal's relaxation moved far from the starting structure."]}, "run_times": {"this_property": ["Our DFT code, r²SCAN single point (6 atoms, 80 k-points): 8 s on 4 vCPUs (Intel Xeon).", "Our DFT code, r²SCAN DFPT permittivity and Born charges with their ground state (6 atoms, 80 k-points, further k-points of its own for the field's response): 12 s on 16 vCPUs (AMD EPYC).", "The learned potential PET-OMAD, relaxation, and quasi-harmonic phonons in supercells (6-atom unit cell): 98 s on 4 vCPUs (Intel Xeon)."]}}